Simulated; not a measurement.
{"formula": "Ca(SCN)2", "space_group": "C2/c", "property": "point defect", "of": {"defect": "interstitial H"}, "method": {"name": "DD-RSH-CAM supercell at one k-point, with the atoms held where r²SCAN left them after a search in PBEsol, and corrected for its size", "program": "VASP 6.6.1, with our DFT code for the band gap and the permittivities, and pydefect 0.10.1 for the correction", "known_error": "Hydrogen's levels were 0.13 eV from measured ones on average in eight semiconductors, though in wide gaps it came out deep where a shallow state is also seen."}, "notes": ["Charges from +1 to −1 were calculated, in a supercell of 56 atoms whose images lie 10.1 Å apart. There, at one mean-value k-point, away from Γ, VASP relaxed eleven defect structures with PBEsol, and then, with r²SCAN, the best at each charge that the defect held. A relaxation stops, often at its first step in the second functional, once it is predicted to gain under 4 meV more in the first or 8 meV in the second, and that gain is counted. One that runs out of steps may have up to 50 meV left. The size correction (after Kumagai and Oba) uses a static permittivity of 5.7 to 8.6 by axis.", "VASP then ran DD-RSH-CAM on four of the defect's structures and on the perfect cell, with the atoms held. Those are the states that were stable in r²SCAN or might become so, and the hybrid hasn't tested any other charge. The valence-band top is the perfect cell's highest level, moved by r²SCAN's step from its k-point to the true top, and the gap of 5.9 eV is DD-RSH-CAM's by our DFT code. DD-RSH-CAM's share of exact exchange falls from 100% at short range to 28% at long range, which is the inverse of the crystal's electronic permittivity, and is half way between at 0.4 Å.", "Only its likeliest places were calculated, so a lower one may have been missed. Only the nearest neighbours are listed, so longer bonds may be left out.", "The remaining notes are on the crystal's structure and ground state.", "The gap in r²SCAN is typically 20 to 30% too narrow, by our tests."], "caution": "Some of these results are doubtful; see the notes after them.", "structure": {"cell": {"a": 9.754, "b": 6.404, "c": 7.761, "beta": 90.29}, "sites": [["Ca", "4e", 0, 0.0883, 0.25], ["C", "8f", 0.1162, 0.3599, 0.8979], ["N", "8f", 0.0566, 0.2128, 0.95], ["S", "8f", 0.2006, 0.4426, 0.3233]], "relaxed_in": "r²SCAN", "starting_structure": "a measured one from the Crystallography Open Database"}, "values": {"host_band_gap_eV": 5.93, "stable_charges": [1, -1], "transition_levels": [{"charges": "+1/-1", "above_valence_band_eV": 2.92, "below_conduction_band_eV": 3.01}]}, "ground_state": {"method": "r²SCAN", "program": "our DFT code", "energy_above_hull_meV_per_atom": 193, "magnetic_order": "none"}, "notes_on_the_results": {"notes": ["As the Fermi level rises through the gap, the defect's charge goes from +1 to −1. (+1/−1) lies 2.92 eV above the valence-band top and 3.01 eV below the conduction-band bottom. It takes more than one electron at once (negative U), and there the charge 0 lies 0.12 eV higher.", "Counting from the valence-band top, the study from r²SCAN's energies, in HSE06's gap of 4.6 eV, has (+1/0) unsettled at 1.89 eV; (0/−1) at 2.45 eV. That puts (0/−1) 2.15 eV below HSE06's conduction-band bottom. That study's energy at a charge of 0 isn't plain r²SCAN's, whose self-interaction tends to spread a carrier. The trapped hole's energy is taken from its orbital, as calculated in the same structure without that carrier.", "At a charge of +1, it has 1 N at 1.04 Å. At a charge of −1, it has 1 C at 1.11 Å.", "At a charge of 0, DD-RSH-CAM leaves a force of 1.2 eV/Å, net of any in the perfect cell, on an atom of a localised state that misses being stable by 0.12 eV, so that state might gain up to some tenths of an eV by relaxing. With self-interaction taken out, the study in r²SCAN traps a hole 2.45 eV from the valence-band top, at a charge of 0. Methods can differ by half an eV or more on such a carrier, even on one structure."]}, "run_times": {"this_property": ["Our DFT code, r²SCAN DFPT permittivity and Born charges with their ground state (14 atoms, 48 k-points, further k-points of its own for the field's response): 15 s on 4 vCPUs (Intel Xeon 6975P-C).", "Our DFT code, RPA@r²SCAN dielectric matrix at one q-point with its ground state (14 atoms, 3 k-points, 1,011 empty bands, 150 eV screening cutoff): 18 s on 16 vCPUs (Intel Xeon).", "Our DFT code, DD-RSH-CAM single point (14 atoms, 24 k-points): 44 s on 16 vCPUs (Intel Xeon).", "Our DFT code, DD-RSH-CAM's screened stand-in single point with band energies (14 atoms, 24 k-points, bands at 7 k-points): 84 s on 16 vCPUs (Intel Xeon).", "Our DFT code, r²SCAN single point (14 atoms, 48 k-points): 9 s on 4 vCPUs (Intel Xeon Platinum 8488C).", "Our DFT code, HSE06 single point with band energies (14 atoms, 24 k-points, bands at 7 k-points): 73 s on 16 vCPUs (AMD EPYC).", "Our DFT code, r²SCAN single point with band energies (14 atoms, 75 k-points, bands at 4 k-points): 12 s on 4 vCPUs (AMD EPYC).", "Our DFT code, r²SCAN DFPT Γ-point phonons, permittivity and Born charges with their ground state (14 atoms, 48 k-points, further k-points of its own for the field's response): 26 s on 16 vCPUs (AMD EPYC).", "pydefect, finite-size charge corrections, 20 runs: 2 to 4 s each on 4 vCPUs, summing to 49 s.", "Its runs, timed or not, include those on the perfect crystal, and the semilocal search for the defect's structures."]}}